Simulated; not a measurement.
{"formula": "TlAuSnS3", "space_group": "P2_1/m", "property": "Mössbauer parameters", "of": {"nucleus": "197Au"}, "method": {"name": "r²SCAN+rVV10", "program": "dft", "known_error": "Those of linear gold(I) were 11 to 38% too small, and those of square-planar gold(III) up to 1.9 mm/s off, most of all where the measured one is near zero."}, "notes": ["Spin–orbit coupling is left out, which can move the gradients at and beside Tl, Au and Sn. In our tests it moved some heavy elements' by next to nothing, and Bi's in Bi₂Se₃ by over half.", "The remaining notes are on the crystal's structure and ground state.", "Without spin–orbit coupling, a narrow gap in r²SCAN+rVV10 of a compound of Sb, Te, Hg or Tl can be too wide as well as too narrow."], "structure": {"cell": {"a": 8.799, "b": 3.796, "c": 9.777, "beta": 111.12}, "sites": [["Tl", "2e", 0.2048, 0.25, 0.1793], ["Au", "2e", 0.5549, 0.25, 0.9021], ["Sn", "2e", 0.8442, 0.25, 0.3383], ["S", "2e", 0.3558, 0.25, 0.67], ["S", "2e", 0.8173, 0.25, 0.0769], ["S", "2e", 0.9328, 0.25, 0.6181]], "relaxed_in": "r²SCAN+rVV10", "starting_structure": "a calculated one from the Open Quantum Materials Database"}, "values": {"sites": {"Au": {"isomer_shift_mm_per_s": null, "quadrupole_splitting_mm_per_s": -5.13, "Vzz_1e21_V_per_m2": -48.4, "asymmetry": 0.03, "Vzz_axis": "towards a neighbouring S"}}}, "ground_state": {"method": "r²SCAN+rVV10", "program": "dft", "energy_above_hull_meV_per_atom": 55, "magnetic_order": "none"}, "notes_on_the_results": {"notes": ["The parameters are for atoms at rest. Velocities are for the γ ray of 77.3 keV. The splitting has the sign of eQVzz, for the ground level's tabulated quadrupole moment Q of +547 mb (Stone, IAEA, INDC(NDS)-0833, 2021).", "At Au the isomer shift comes out as +2.22 mm/s.", "By Löwdin's projections in the DFT code, Au's d orbitals hold 9.64 electrons, and dxy + dx²−y² − (dxz + dyz)/2 − dz² is +0.22, with z along the axis of Vzz. These counts move charge from anions to cations, so they compare only between sites with like neighbours, and to about 0.03 electron. A positive imbalance makes Vzz more positive, but uneven p orbitals, which aren't counted, often outweigh it.", "The isomer shift is against a source in Pt, from the density at the nucleus by a straight line that is fitted to the measured shifts of 12 sites. It misses those by nearly a fifth of their range, so the shift isn't given as a value."]}, "run_times": {"this_property": ["r²SCAN+rVV10 single point with electric field gradients (12 atoms, 120 k-points): 14 s on 4 vCPUs (Intel Xeon).", "r²SCAN+rVV10 single point (12 atoms, 120 k-points): 6 s on 16 vCPUs (AMD EPYC).", "Together these used 2.5 vCPU-minutes."]}}